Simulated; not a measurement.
{"formula": "Ca2Pd4Sn3As", "space_group": "P-4m2", "property": "relaxed structure and formation energy", "method": {"name": "r²SCAN", "program": "dft", "known_error": "On alloys and other crystals with few anions or none in our tests, it missed measured formation enthalpies by 0.05 eV per atom and volumes by 1.5% on average. Its competing phases and elements may have used any of our builds. Put on one zero, their energies agreed within 0.13 meV per atom in nine of ten, but about one magnetic run in fifty ended in another state."}, "notes": ["A learned potential took the relaxation's first steps, and DFT finished it. No distortion of lower symmetry was looked for, except any that an order of spins or orbitals brings, so the crystal may be unstable against one.", "The values with spin–orbit coupling rest on a further run, with no atom moved. All the others leave it out.", "The hull is built from a list of measured and predicted phases of these elements, in the same method. Most of those were relaxed by a learned potential and then loosely by DFT, which in a few left the potential's cell as it was.", "In our tests the cohesive energies of 22 transition metals missed by 0.4 eV per atom on average, and a compound carries its elements' errors in proportion.", "The states at the Fermi level are averaged over about 0.1 eV.", "A label such as Pd1 counts that element's sites, in the structure's order.", "Our list of phases has no other structure of this formula, so none was compared.", "r²SCAN puts grey tin, the reference for Sn, about 0.1 eV per atom too far below white tin, the metal (against the real difference in Mehl et al., arXiv:2010.07168). So a metal's formation energy can be about 0.1 eV too high for each Sn atom, as our fit to measured intermetallics also finds, with a wide scatter. That changes its energy above the hull only where elemental Sn is a competing phase."], "structure": {"cell": {"a": 4.515, "c": 10.669}, "sites": [["Ca", "2g", 0, 0.5, 0.253], ["Pd", "1a", 0, 0, 0], ["Pd", "1b", 0.5, 0.5, 0], ["Pd", "2g", 0, 0.5, 0.6274], ["Sn", "1c", 0.5, 0.5, 0.5], ["Sn", "2g", 0, 0.5, 0.8717], ["As", "1d", 0, 0, 0.5]], "relaxed_in": "r²SCAN", "before_relaxation": {"source": "a guess, made by putting other elements into a known structure and scaling its cell", "space_group": "P-4m2", "cell": {"a": 4.65, "c": 10.239}, "sites": [["Ca", "2g", 0, 0.5, 0.2432], ["Pd", "1a", 0, 0, 0], ["Pd", "1b", 0.5, 0.5, 0], ["Pd", "2g", 0, 0.5, 0.6304], ["Sn", "1c", 0.5, 0.5, 0.5], ["Sn", "2g", 0, 0.5, 0.8854], ["As", "1d", 0, 0, 0.5]]}}, "values": {"formation_energy_eV_per_atom": -0.68, "energy_above_hull_meV_per_atom": 108, "cohesive_energy_eV_per_atom": 4.0, "band_gap_eV": 0.0, "states_at_fermi_level_per_eV_per_atom": 0.46, "unenhanced_sommerfeld_coefficient_mJ_per_K2_per_mol_of_atoms": 1.08, "density_g_per_cm3": 7.15, "volume_Å3_per_atom": 21.75, "magnetic_order": "none", "formation_energy_with_spin_orbit_eV_per_atom": -0.676, "band_gap_with_spin_orbit_eV": 0.0, "states_at_fermi_level_with_spin_orbit_per_eV_per_atom": 0.46, "dimensions_of_bonding": 3, "is_polar": false, "nearest_neighbours_Å": {"Pd–Sn": 2.61, "Pd–As": 2.64, "Ca–Pd": 3.44}, "neighbours": {"Ca": "8 Pd (4 at 3.44 and 4 at 3.52 Å), 6 Sn (4 at 3.46 and 2 at 3.47 Å) and 2 As at 3.47 Å [1 more Sn at 4.07 Å]", "Pd1 and Pd2": "4 Sn at 2.64 Å, 4 Pd at 3.19 Å and 4 Ca at 3.52 Å", "Pd3": "3 Sn (1 at 2.61 and 2 at 2.64 Å), 2 As at 2.64 Å and 4 Ca at 3.44 Å", "Sn1": "4 Pd at 2.64 Å, 4 As at 3.19 Å and 4 Ca at 3.47 Å", "Sn2": "5 Pd (1 at 2.61 and 4 at 2.64 Å) and 4 Ca at 3.46 Å [1 more Ca at 4.07 Å]", "As": "4 Pd at 2.64 Å, 4 Sn at 3.19 Å and 4 Ca at 3.47 Å"}, "lowest_mixture_of_other_formulas": [{"formula": "CaPd3Sn2", "space_group": "Pnma", "share_of_atoms": 0.4, "formation_energy_eV_per_atom": -0.701, "structure_is_by_analogy": true}, {"formula": "Ca4As3", "space_group": "Pbam", "share_of_atoms": 0.233, "formation_energy_eV_per_atom": -1.372, "structure_is_from": "the Materials Project"}, {"formula": "PdSn", "space_group": "Pnma", "share_of_atoms": 0.233, "formation_energy_eV_per_atom": -0.503, "structure_is_from": "the Materials Project"}, {"formula": "Pd5Sn3", "space_group": "C2/c", "share_of_atoms": 0.133, "formation_energy_eV_per_atom": -0.523, "structure_is_by_analogy": true}], "energy_above_that_mixture_meV_per_atom": 108}, "notes_on_the_results": {"notes": ["Through its 4 As, Sn1 shares edges with 4 Sn, and corners with 4 Sn (Sn–As–Sn 180°). That count leaves out Ca and Pd.", "The formation energy is relative to fcc Ca, fcc Pd (ferromagnetic in r²SCAN, unlike the real metal; the moments lower that metal by about 10 meV per Pd atom), grey Sn and black As (not its usual form).", "No lower state came from starting with parallel spins."]}, "run_times": {"relaxation_and_ground_state": ["The learned potential PET-MAD, first guess at the structure, which DFT may not use (10 atoms): 14 s on 4 vCPUs (AMD EPYC).", "r²SCAN single point, 5 runs (10 atoms): from 14 s (144 k-points, light settings) to 31 s (384 k-points) on 4 vCPUs (AMD EPYC), summing to 1.9 min.", "r²SCAN relaxation, 2 runs (10 atoms): 15 s (192 k-points, 6 steps) and 21 s (384 k-points, 5 steps) on 16 vCPUs (AMD EPYC).", "r²SCAN single point with band energies (10 atoms, 196 k-points, bands at 121 k-points): 18 s on 16 vCPUs (AMD EPYC).", "r²SCAN single point with density of states (10 atoms, 147 k-points, 1,176-point k-mesh for the density of states): 18 s on 16 vCPUs (AMD EPYC).", "r²SCAN+SOC single point with density of states (10 atoms, 147 k-points, 1,176-point k-mesh for the density of states): 53 s on 16 vCPUs (AMD EPYC).", "Together these used 42 vCPU-minutes."]}}